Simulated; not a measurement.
{"material": "amorphous Sn₇₈Zn₁₅Ga₇ oxide", "nominal_atomic_percent": {"Ga": 2.49, "O": 64.48, "Sn": 27.71, "Zn": 5.33}, "how_its_cells_were_made": "The learned potential PET-MAD-S 1.6 cooled 6 melts of about 100 atoms (starting temperature 3200 to 3600 K) at 70 to 79 K/ps, with its pressure corrected to DFT's, to 45% of their starting temperature, and then to 300 K in a few ps. VASP, in r²SCAN+rVV10 without spin, then relaxed each glass's atoms and volume at 0 K. Springs kept the hot anions from pairing. So fast a quench leaves more disorder than a real glass has, and the composition may really crystallise or unmix.", "cells": 6, "density": {"method": "The volume that VASP's r²SCAN+rVV10 gave after the learned potential's quench.", "known_error": "It was 4% from the measured density (root mean square) in 45 oxide glasses and dense films.", "g_per_cm3": 6.37}, "thermal_conductivity": {"method": "Calculated by the harmonic theory of Allen and Feldman, in r²SCAN+rVV10 without spin, by our plane-wave PAW DFT code. That relaxed each cell's atoms again at its volume, to 0.003 eV/Å, and found its force constants by perturbation theory, at 500 eV and Γ. They were interpolated to 4×4×4 wavevectors, with the long-ranged forces of the Born charges. A mode's diffusivity sums its couplings to the others by the heat flux, and we gave that sum's delta function a Gaussian's standard deviation of 1 to 1.1 meV, which is four spacings of the lower half of the modes. The modes have Bose–Einstein statistics, and the structure is frozen at every temperature. Anharmonicity, the long free paths of sound waves, any electrons' heat and a film's interfaces are left out.", "known_error": "It usually reads low, and it failed its check on films. For about 55 bulk oxide glasses at room temperature, it gave a median 0.8 of the measured value, and 0.65 to 1.1 for eight in ten. About a quarter of those were measured as diffusivities, which we multiplied by our own heat capacities. For 19 oxide and nitride films the median was 0.8 too, but that range was 0.5 to 1.6, and it predicted the changes between one laboratory's films no better than assuming none. In–Zn and In–Ga–Zn oxides read 0.45 to 0.75, and no oxide of Hf or Zr could be checked. Other temperatures are nearly unchecked, and the cold values can be much lower still, as Si₃N₄'s was at 100 K.", "numerical_tests": "In tests on three to fourteen oxide cells each, other k-points, a higher cutoff or HSE06 moved the value at 300 K by under 2%. Twice the atoms moved Al₂O₃'s by 2%, and SiO₂'s by −1 ± 8%. VASP's force constants, with our own sum, agreed within 3% in two cells.", "cautions": ["Some of these results are doubtful; see the notes after them."], "at_300_k_w_per_m_k": 0.797, "its_standard_error_over_the_cells": 0.02, "by_cell_at_300_k_w_per_m_k": {"1": 0.822, "2": 0.717, "3": 0.806, "4": 0.805, "5": 0.797, "6": 0.835}, "thermal_diffusivity_at_300_k_mm2_per_s": 0.321, "by_temperature_w_per_m_k": {"100 K": 0.431, "150 K": 0.575, "200 K": 0.676, "250 K": 0.747, "300 K": 0.797, "400 K": 0.859, "500 K": 0.893, "600 K": 0.913}, "notes_on_the_results": {"cautions": ["In cell 6, some interpolated modes away from Γ are imaginary, and are left out.", "In cell 6, halving or doubling the Gaussian changes the value at 100 K by 10%."]}}, "minimum_thermal_conductivity": {"method": "Cahill and Pohl's formula, for comparison, with the speeds of sound from Voigt's averages of VASP's r²SCAN+rVV10 elastic constants. For those a learned potential proposed how the ions follow a strain.", "known_error": "For about 75 oxides and nitrides, the value at 300 K was a median 1.0 times the measured one, and 0.7 to 1.6 for eight in ten. Such cells' Young's moduli average about a fifth under the measured ones, so the speeds are probably a tenth low.", "longitudinal_and_transverse_speeds_km_per_s": [5.22, 2.7], "at_300_k_w_per_m_k": 0.97, "at_high_temperature_w_per_m_k": 1.1}, "thermodynamics": {"method": "Our harmonic sums over the same r²SCAN+rVV10 modes of our DFT code, at constant volume.", "known_error": "They weren't checked against measurements. They leave out anharmonicity, expansion, the glass transition and the configurational entropy.", "heat_capacity_j_per_g_k": {"100 K": 0.165, "150 K": 0.245, "200 K": 0.308, "250 K": 0.355, "300 K": 0.39, "400 K": 0.434, "500 K": 0.459, "600 K": 0.475}, "vibrational_entropy_at_300_k_j_per_k_and_mole_of_atoms": 20.0, "zero_point_energy_mev_per_atom": 67.8}, "vibrations": {"method": "Our sums over the same harmonic r²SCAN+rVV10 modes and Allen–Feldman diffusivities of our DFT code, with the cells pooled. A participation ratio is 1 where all atoms share a mode's energy equally.", "known_error": "They weren't checked against measurements. In four cells of various glasses, VASP's wavenumbers agreed within about 5 cm⁻¹ (root mean square). So small a cell describes the lowest band poorly, and overstates a localised mode's participation ratio.", "columns": ["per cent of the modes", "their mean diffusivity in mm²/s", "per cent of the conductivity at 300 K", "their mean participation ratio at Γ", "per cent of the infrared intensity at Γ, by the Born charges of every cell"], "by_wavenumber_per_cm": {"0 to 50": [1.5, 0.99, 6.0, 0.13, 0.2], "50 to 100": [7.4, 0.503, 15.1, 0.27, 1.0], "100 to 150": [10.2, 0.426, 17.3, 0.31, 1.8], "150 to 200": [9.8, 0.379, 14.4, 0.37, 4.1], "200 to 250": [9.6, 0.324, 11.7, 0.41, 6.2], "250 to 300": [8.5, 0.264, 8.1, 0.38, 8.2], "300 to 350": [6.3, 0.216, 4.6, 0.32, 9.5], "350 to 400": [4.9, 0.185, 2.9, 0.27, 7.9], "400 to 450": [5.7, 0.199, 3.3, 0.23, 9.2], "450 to 500": [6.1, 0.242, 4.0, 0.25, 12.7], "500 to 550": [6.3, 0.257, 4.0, 0.27, 12.3], "550 to 600": [5.4, 0.252, 3.1, 0.24, 10.2], "600 to 650": [5.1, 0.231, 2.4, 0.21, 6.4], "650 to 700": [5.1, 0.202, 1.9, 0.2, 4.7], "700 to 750": [4.4, 0.127, 0.9, 0.13, 3.3], "750 to 800": [2.7, 0.067, 0.3, 0.07, 1.7], "800 to 850": [0.9, 0.034, 0.0, 0.03, 0.8], "850 to 900": [0.1, 0.007, 0.0, 0.02, 0.1]}}, "dielectric_response": {"method": "Perturbation theory in r²SCAN+rVV10 by our DFT code, on a shifted 2×2×2 mesh, with the ions' part from the harmonic modes at Γ. One soft mode can dominate that part in a cell, so these are medians over every cell.", "known_error": "These weren't themselves checked against measurements. In 356 oxide cells both constants were a median 2% above those of a method in VASP, whose static constant erred by about 25% against measured oxides. That one was 1.6 to 1.8 times too high for five of nine films with much La or Zr, and only 0.4 to 0.6 of the four highest measured constants, those of Nb₂O₅, SrTa₂O₆, LaLuO₃ and a bismuth borate.", "electronic_dielectric_constant": 4.24, "static_dielectric_constant": 14.5, "mean_born_charges_e": {"Ga": 3.08, "O": -2.07, "Sn": 4.1, "Zn": 2.25}}, "run_times": ["r²SCAN+rVV10 relaxation, perturbation theory with a field and Allen–Feldman sums in our DFT code, 6 runs (99 to 101 atoms): 599 to 740 s each on 16 vCPUs (AMD EPYC)."]}